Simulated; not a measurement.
{"step": "CO2* → CO* + O*", "covered_by": "O*, 6 in the cell, or 5.9 a nm²", "face": "Ru(0001)", "about": "Part of a network of reactions for the thermal atomic layer deposition of Ru on itself. The slab was cut from the crystal at rev-vdW-DF2's lattice (a = 2.711, c = 4.276 Å), and is 6.4 Å thick, with its lowest 50% of atoms held. In rev-vdW-DF2's tests of this slab with Cl, CO and an adatom, a finer k-mesh than the energies' moved an energy of adsorption by up to 0.01 eV (0.5%), a wider cell (where the site was the same) by 0.01 eV (0.6%), and more held layers by 0.07 eV (3.3%), where the percentages are of those energies' mean size.", "method": "Plane-wave PAW DFT in our DFT code. rev-vdW-DF2 made the structures and vibrations, from starts that learned potentials proposed, and r²SCAN+rVV10, optB88-vdW and RPBE are single points on those structures. optB88-vdW is close kin to rev-vdW-DF2, so their agreement shows little. RPBE has no dispersion, so it binds large fragments too weakly, to the slab and to each other. A star marks what is adsorbed. Energies are electronic, with no zero-point energy unless they say so. PET-MAD ran with D3 dispersion. The slab is Ru64, with its lowest 32 atoms held, in a cell of 1.02 nm² by 22.5 Å, with a dipole correction. Its k-mesh is 2×2 shifted for structures and 3×3 shifted for energies, which are extrapolated from a Gaussian smearing of 0.2 eV. Each energy had a search for lower electronic states. rev-vdW-DF2's also tested for a magnet, and the other methods have spin only where it found one. In a bond or a structure the slab's atoms are marked (s) and the layer's (l), and z is from the slab's highest atom under the layer alone. Atoms count as bonded within 1.22 times the sum of their covalent radii plus 0.1 Å, and hollows of different stacking aren't told apart. Wavenumbers are with the slab held still, so by the reduced mass the stretch of a bond to one of its atoms is too low, by up to about half where that atom is much the lighter. The layer is held still too, so the stretch of a heavy atom's bond to one of its light atoms can be several times too low. The layer's copies are spectators, and whatever the equation names is added to them. Every structure has that same count, which stay whole on the slab but are arranged anew, and its energy is taken against the layer alone, as its own search arranged it, which needn't be the lowest way. What is added can squeeze the spectators into the rest of a small cell, which can cost more than on a wide face at this coverage. Only a metal atom that is added, bare or in a complex, may bond to spectators, and not if one of its ligands is their like. Any other bond to one counts as another species, and so as another step. Whether such a layer would form, or last at a process's temperature, isn't tested here. Each reactant and product is at its lowest found, in a cell of its own with the whole layer.", "the_layer_alone_in_rev-vdW-DF2": {"copies_by_their_bonds": {"O to 3 Ru": 6}}, "search": "The learned potential PET-MAD began 18 scans and 40 guesses with the bonds half made, tried tops in 112 further arrangements of the spectators, and refined the lowest. DFT tried 3 of its lowest paths, and a lower one may exist. Moves between sites, of the spectators too, are taken to be faster than the step.", "known_errors": ["Against 15 barriers of small molecules on Ru, Rh, Ir and NiAl, derived from measurements (three are those of functionals that match molecular beams, one of them RPBE), the mean absolute error was 0.41 eV (46% of the mean size) in rev-vdW-DF2, 0.50 (55%) in r²SCAN+rVV10, 0.35 (39%) in optB88-vdW and 0.16 (18%) in RPBE. On average rev-vdW-DF2 put the 7 from the gas 0.56 eV (77%) too low, the 5 splittings on the surface 0.29 eV (31%) too low and the 3 recombinations 0.28 eV (22%) too high. In rev-vdW-DF2, 29 differences between them of over 0.2 eV (0.87 on average) were 58% off, and 86% had the right sign. So rev-vdW-DF2 missed our pass mark (0.2 eV and 25%, with differences under 50% off and 85% right in sign). RPBE met it. Trends between faces are barely tested. No measured case had a halogen, a precursor or a large ligand, or was on Mo or a silicide.", "That check is of clean faces. Among spectators only two values were checked, water's binding among O on Ru and CO's barrier to burning among O on Rh (with 0.44 of a layer, against the measured 0.5), and the mean absolute error was 0.18 eV (20% of the mean size) in rev-vdW-DF2, 0.33 (37%) in r²SCAN+rVV10, 0.18 (21%) in optB88-vdW and 0.27 (30%) in RPBE. These are too few for a pass.", "A lower arrangement may exist. A fragment that is no step's reactant has seldom had such a start.", "Of 161 random states and tops on covered faces, a search twice as long from another seed found one lower by over 0.1 eV for 29 (18%), by 1.12 eV at most, and only a higher one for 25. It found one for 1 of the 2 that had none.", "In 14 random cases with no spin in the narrower cells, VASP's r²SCAN+rVV10 gave the saddles' heights over their two ends within 0.008 eV of this program's on average (1.0% of their mean size), and 0.04 eV at worst."], "outcome": "The top is a saddle that was converged on DFT's forces, with a negative curvature along its mode. DFT relaxations from its two sides gave the structures before and after it. Those could stop at 0.05 eV/Å, so either may be a shelf and no true minimum.", "top_above_the_reactants_eV": {"covered": {"rev-vdW-DF2": 0.8, "r²SCAN+rVV10": 0.88, "optB88-vdW": 0.87, "RPBE": 1.18, "range": "0.38 eV, 41% of their mean size (0.08 eV without RPBE)"}, "clean": {"rev-vdW-DF2": 0.28, "r²SCAN+rVV10": 0.4, "optB88-vdW": 0.23, "RPBE": 0.18}}, "top_above_the_free_molecule_eV": {"covered": {"rev-vdW-DF2": 0.48, "r²SCAN+rVV10": 0.39, "optB88-vdW": 0.48, "RPBE": 1.35, "range": "0.96 eV, 142% of their mean size (0.09 eV without RPBE)", "signs": "agree"}, "clean": {"rev-vdW-DF2": -0.22, "r²SCAN+rVV10": -0.34, "optB88-vdW": -0.23, "RPBE": 0.55}}, "top_above_the_products_eV": {"covered": {"rev-vdW-DF2": 1.57, "r²SCAN+rVV10": 1.71, "optB88-vdW": 1.56, "RPBE": 1.57, "range": "0.15 eV, 9% of their mean size (0.15 eV without RPBE)"}, "clean": {"rev-vdW-DF2": 1.67, "r²SCAN+rVV10": 1.85, "optB88-vdW": 1.68, "RPBE": 1.68}}, "reaction_energy_eV": {"covered": {"rev-vdW-DF2": -0.77, "r²SCAN+rVV10": -0.82, "optB88-vdW": -0.7, "RPBE": -0.38, "range": "0.44 eV, 66% of their mean size (0.12 eV without RPBE)", "signs": "agree"}, "clean": {"rev-vdW-DF2": -1.39, "r²SCAN+rVV10": -1.45, "optB88-vdW": -1.46, "RPBE": -1.5}}, "rise_of_the_top_from_the_clean_face_eV": {"rev-vdW-DF2": 0.7, "r²SCAN+rVV10": 0.74, "optB88-vdW": 0.7, "RPBE": 0.8, "range": "0.10 eV, 14% of their mean size (0.04 eV without RPBE)", "signs": "agree"}, "rates": {"about": "By transition-state theory, at kT/h over the highest in free energy of the top and the two sides, with no tunnelling, diffusion or count of equivalent paths. Where two fragments meet, a constant is per site, and is to be multiplied by both coverages. The adsorbate's atoms vibrate harmonically on a rigid slab, with imaginary modes and those under 50 cm⁻¹ raised to that, which understates the entropy of what is loosely bound. They leave out the layer's own vibrations and the entropy of its arrangements.", "°C": [200, 300, 400], "forward": {"rev-vdW-DF2_zero_point_change_to_the_top_eV": -0.06, "rev-vdW-DF2_prefactor_over_the_top_at_300_°C_per_s": "2.3e+11", "log10_rate_constant_per_s": {"rev-vdW-DF2": [3.5, 4.9, 5.8], "r²SCAN+rVV10": [2.7, 4.2, 5.3], "optB88-vdW": [2.8, 4.3, 5.4], "RPBE": [-0.6, 1.5, 3.0], "range": [4.1, 3.4, 2.8], "range_without_RPBE": [0.8, 0.7, 0.5]}}, "backward": {"rev-vdW-DF2_zero_point_change_to_the_top_eV": -0.03, "rev-vdW-DF2_prefactor_over_the_top_at_300_°C_per_s": "3.9e+12", "log10_rate_constant_per_s": {"rev-vdW-DF2": [-3.9, -1.0, 1.1], "r²SCAN+rVV10": [-5.3, -2.2, 0.0], "optB88-vdW": [-3.8, -0.9, 1.1], "RPBE": [-3.9, -1.0, 1.1], "range": [1.5, 1.3, 1.1], "range_without_RPBE": [1.5, 1.3, 1.1]}}, "from_the_gas": {"about": "Of an ideal gas that is trapped at every collision, and then either leaves or takes this step, on 15 sites a nm². It assumes a free way to where the path begins, which may be a ready hole in the layer, so the real chance may be orders of magnitude lower.", "collisions_per_site_and_s_at_10_Pa": [12000.0, 11000.0, 10000.0], "log10_chance_per_collision_if_the_way_in_is_free": {"rev-vdW-DF2": [-8.1, -7.1, -6.4], "r²SCAN+rVV10": [-7.1, -6.4, -5.8], "optB88-vdW": [-8.0, -7.1, -6.4], "RPBE": [-17.3, -14.8, -13.0], "range": [10.2, 8.4, 7.2], "range_without_RPBE": [1.0, 0.7, 0.6]}}}, "in_rev-vdW-DF2": {"apart": {"CO2*": "no bond to the slab", "CO*": "C to 1 Ru", "O*": "O to 3 Ru"}, "along_the_path": {"before": {"eV_against_the_top_on_the_structures_mesh": -0.15, "parting_O1–C2_Å": 1.39, "bonded": "O to 2 Ru; C to 1 Ru"}, "top": {"eV_against_the_top_on_the_structures_mesh": 0.0, "parting_O1–C2_Å": 1.73, "bonded": "O to 2 Ru; C to 1 Ru"}, "after": {"eV_against_the_top_on_the_structures_mesh": -1.26, "parting_O1–C2_Å": 3.29, "bonded": "O to 3 Ru; C to 1 Ru"}}, "at_the_top": {"bonds_to_the_slab_Å": {"O1–Ru(s)": [2.04, 2.04], "C2–Ru(s)": [2.04]}, "own_bonds_Å": {"O1–C2": 1.73, "C2–O3": 1.17}, "bader_charge_e": -0.76, "bader_charges_e": {"O1": -0.75, "C2": 1.08, "O3": -1.08}, "work_function_eV": {"the_layer_alone": 5.8, "with_it": 6.23}, "wavenumbers_cm-1": "380i 70 142 270 337 393 471 619 1884", "to_the_nearest_spectators_Å": ["C2–O(l) 2.94", "C2–O(l) 2.95", "O1–O(l) 3.94"], "structure_Å": "O1 0.00 0.00 1.57; C2 1.48 -0.85 1.85; O3 1.73 -1.00 2.98; Ru(s) -0.78 -1.05 0.01; Ru(s) 0.52 1.20 0.01; Ru(s) 2.01 -1.16 -0.09; O(l) 1.99 1.96 1.14; O(l) -0.70 -2.70 1.14; O(l) -3.39 1.96 1.19"}}, "notes": ["CO2* is bound differently on the clean face (O to 1 Ru (×2); C to 3 Ru), so the two faces' values are of unlike states.", "In RPBE the reactant lies above the free molecule at this structure, so barriers and rates from that state mean little there."], "run_times": ["a search for a fragment's layers with the learned potential PET-MAD (82 atoms): 707 s on 16 vCPUs (AMD EPYC).", "anneals by molecular dynamics, and relaxations with a learned potential, and not DFT (70 atoms): 83 s on one shared H100.", "relaxations with a learned potential, and not DFT (70 atoms): 1 s on one shared H100.", "rev-vdW-DF2 relaxation of a slab in our DFT code, 4 runs (70 atoms): 28 to 40 s each on 16 vCPUs (AMD EPYC).", "rev-vdW-DF2 single point on a slab in our DFT code, with a search for lower electronic states, 3 runs (70 to 73 atoms): 16 to 219 s each on 16 vCPUs (AMD EPYC).", "a search for a fragment's poses with the learned potential PET-MAD (67 atoms): 136 s on 16 vCPUs (AMD EPYC).", "a search for a step's saddles with the learned potential PET-MAD, 2 runs (67 to 73 atoms): 309 to 630 s each on 16 vCPUs (AMD EPYC).", "a search for a fragment's poses among spectators with the learned potential PET-MAD (73 atoms): 160 s on 16 vCPUs (AMD EPYC).", "rev-vdW-DF2 search for a saddle and its ends in our DFT code, with the learned potential PET-MAD choosing the steps (73 atoms): 473 s on 16 vCPUs (AMD EPYC).", "r²SCAN+rVV10 single point on a slab in our DFT code, with a search for lower electronic states, 2 runs (70 to 73 atoms): 106 to 132 s each on 16 vCPUs (AMD EPYC).", "optB88-vdW single point on a slab in our DFT code, with a search for lower electronic states, 2 runs (70 to 73 atoms): 38 to 62 s each on 16 vCPUs (AMD EPYC).", "RPBE single point on a slab in our DFT code, with a search for lower electronic states, 2 runs (70 to 73 atoms): 28 to 33 s each on 16 vCPUs (AMD EPYC).", "rev-vdW-DF2 force constants of an adsorbate by finite differences in our DFT code (73 atoms): 232 s on 16 vCPUs (AMD EPYC)."]}